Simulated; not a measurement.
{"material": "RuSb on 3C-SiC(001)", "family": "contacts to silicon carbide", "design": {"semiconductor": "3C-SiC", "face": "(001)", "contact": "RuSb"}, "name": "RuSb on 3C-SiC(001)", "semiconductor": "3C-SiC", "semiconductor_face": "(001)", "contact": "RuSb", "contact_structure": "relaxed from COD 9009912", "contact_space_group": "Pnma", "spin": "none, so any magnetic order is left out", "terminating_element": null, "segregated_element": null, "method": "Periodic cells of alternating semiconductor and contact, each with two interfaces and its own orientation of the contact, which takes the strain. The learned potential PET-MAD chose each cell's endings and arrangement. Our DFT code then relaxed all but the semiconductor's middle in r²SCAN (PAW, 480 eV). A barrier joins r²SCAN's Fermi level to the bulk's HSE06 band edges through the electrostatic potential in that middle, with spin–orbit coupling in the valence edge. It and the interface energy are means of the cell's two interfaces. The interface energy is against the bulk semiconductor and the strained contact, whose strain energy is the learned potential's, at the chemical potentials given, which are in the middle of any range that is left free, and against the pure element for any added atoms. That with no reservoir has each cell at the potentials that favour it least, of those that the two crystals allow. A relaxation has settled once its forces are under 0.12 eV/Å and the next step promises under 0.03 eV, or once they are under 0.35 eV/Å and two steps have gained under 0.03 eV.", "check_against_measurements": {"summary": "This method failed its comparison with measurements on such contacts. Against 8 published barriers of cleanly laid or reacted contacts on bare 6H-SiC, it was 0.39 eV off (root mean square), and 0.18 eV too high on average. Seven more, on oxygen-covered 3C-SiC, were 0.71 eV too low. Over all 15, the difference between two contacts was 0.51 eV off, which is worse than the 0.41 eV of predicting none, and had the right sign in only 12 of 23 pairs that differ by 0.2 eV or more. Most compounds, and interface energies, are unchecked. The calculated gaps are 0.11 to 0.14 eV under the measured ones in Hara's thesis (Kyoto University). So these values are this method's, and aren't known to be a real contact's.", "properties": {}}, "notes": ["every interface is clean and at 0 K; the search lets the outer 3 to 4 Å of each crystal mix, which for a reactive metal can take up most or all of the contact, as that may be only 11 Å thick", "the search is short and can miss the lowest arrangement, and the barriers have no image lowering or band bending", "the k-mesh is shifted to leave out the zone's centre, so states at a band's very edge aren't sampled; a negative barrier means that the Fermi level lies in the band, and its size is rough", "VASP supplied the band edges' small steps from the k-mesh to the true extrema, and the spin–orbit shift"], "electron_barrier_eV": 0.56, "hole_barrier_eV": 1.66, "hse06_band_gap_eV": 2.22, "interface_energy_J_per_m2": 1.53, "interface_energy_with_no_reservoir_J_per_m2": 1.89, "values_are": "means over the cells", "cells_without_a_result": 0, "barrier_standard_error_eV": 0.16, "barrier_standard_error_is": "from the 0.27 eV by which such a contact's cells usually scatter", "chemical_potentials_against_the_elements_eV": {"Si": -0.36, "C": -0.36, "Ru": -0.15, "Sb": -0.15}, "cells": [{"contact_face": "(010)", "contact_strains_percent": [4.8, -6.7], "area_angstrom2": 37.9, "formula": "C36Ru15Sb16Si40", "electron_barrier_eV": 0.62, "hole_barrier_eV": 1.61, "interface_energy_J_per_m2": 1.29, "rough_electron_barriers_at_the_semiconductors_upper_and_lower_faces_from_the_field_in_its_middle_eV": [0.55, 0.68], "k_mesh": [4, 4, 1], "largest_force_eV_per_angstrom": 0.066, "relaxation_settled": true, "thickest_mixed_layer_angstrom": 0.0, "contact_atoms": 31, "contact_atoms_over_3.6_angstrom_from_the_semiconductors": 24, "structure_from_the_learned_potential": {"lattice_angstrom": [[6.157, 0.0, 0.0], [0.0, 6.157, 0.0], [1.566, -1.24, 37.2]], "species": ["Ru", "Ru", "Sb", "Sb", "Sb", "Sb", "Ru", "Ru", "Si", "Si", "Si", "Si", "C", "C", "C", "C", "Si", "Si", "Si", "Si", "C", "C", "C", "C", "Si", "Si", "Si", "Si", "C", "C", "C", "C", "Si", "Si", "Si", "Si", "C", "C", "C", "C", "Si", "Si", "Si", "Si", "C", "C", "C", "C", "Si", "Si", "Si", "Si", "C", "C", "C", "C", "Si", "Si", "Si", "Si", "C", "C", "C", "C", "Si", "Si", "Si", "Si", "C", "C", "C", "C", "Si", "Si", "Si", "Si", "C", "C", "C", "C", "Si", "Si", "Si", "Si", "Sb", "Ru", "Sb", "Ru", "Ru", "Sb", "Sb", "Sb", "Sb", "Ru", "Ru", "Ru", "Ru", "Sb", "Sb", "Sb", "Sb", "Ru", "Ru", "Ru", "Ru", "Sb", "Sb"], "cartesian_positions_angstrom": [[0.086, 1.179, -14.411], [3.181, 1.878, -14.383], [1.263, 3.627, -14.326], [4.328, 5.579, -14.33], [1.822, 0.595, -12.571], [4.958, 2.438, -12.521], [6.088, 4.808, -12.314], [3.022, 4.404, -12.303], [1.489, 4.592, -10.454], [4.574, 4.649, -10.441], [1.943, 1.521, -10.218], [4.292, 1.577, -10.208], [1.519, 3.093, -9.283], [4.628, 6.148, -9.267], [1.558, 6.108, -9.264], [4.607, 3.147, -9.241], [0.014, 6.154, -8.196], [6.147, 3.087, -8.187], [3.067, 3.116, -8.159], [3.084, 6.13, -8.156], [-0.001, 1.54, -7.1], [3.074, 1.545, -7.095], [0.005, 4.622, -7.087], [3.077, 4.622, -7.051], [4.619, 1.54, -6.0], [1.535, 1.542, -5.997], [4.626, 4.618, -5.984], [1.533, 4.622, -5.981], [1.537, 0.006, -4.899], [1.537, 3.078, -4.9], [4.619, 0.003, -4.902], [4.62, 3.077, -4.901], [3.079, 3.079, -3.81], [3.079, 0.0, -3.81], [6.157, 3.079, -3.81], [6.157, 0.0, -3.81], [3.079, 4.618, -2.721], [3.079, 1.539, -2.721], [6.157, 4.618, -2.721], [6.157, 1.539, -2.721], [4.618, 1.539, -1.633], [4.618, 4.618, -1.633], [1.539, 1.539, -1.633], [1.539, 4.618, -1.633], [4.618, 3.079, -0.544], [4.618, 0.0, -0.544], [1.539, 3.079, -0.544], [1.539, 0.0, -0.544], [0.0, 0.0, 0.544], [0.0, 3.079, 0.544], [3.079, 0.0, 0.544], [3.079, 3.079, 0.544], [0.0, 1.539, 1.633], [0.0, 4.618, 1.633], [3.079, 1.539, 1.633], [3.079, 4.618, 1.633], [1.539, 4.618, 2.721], [1.539, 1.539, 2.721], [4.618, 4.618, 2.721], [4.618, 1.539, 2.721], [1.539, 0.0, 3.81], [1.539, 3.079, 3.81], [4.618, 0.0, 3.81], [4.618, 3.079, 3.81], [3.091, 3.083, 4.905], [3.085, -0.007, 4.895], [6.146, 3.072, 4.905], [6.152, 0.001, 4.896], [3.097, 1.53, 5.976], [6.139, 4.622, 5.979], [6.144, 1.528, 6.006], [3.093, 4.626, 6.008], [1.568, 1.528, 7.042], [1.513, 4.629, 7.046], [4.592, 1.501, 7.122], [4.644, 4.641, 7.128], [1.545, 0.003, 8.094], [1.532, 3.079, 8.116], [4.61, 3.067, 8.154], [4.627, -0.004, 8.332], [0.003, 2.735, 9.142], [3.058, 3.409, 9.148], [2.963, 5.787, 9.291], [0.158, 0.368, 9.329], [6.113, 4.17, 11.259], [1.698, 6.072, 11.366], [2.923, 2.221, 11.408], [4.664, 3.118, 13.133], [1.597, 3.675, 13.206], [3.496, 5.489, 13.16], [0.368, 1.274, 13.174], [5.904, 4.346, 15.143], [2.825, 2.377, 15.128], [1.677, 6.112, 15.075], [4.748, 0.628, 15.048], [1.578, 3.703, 17.046], [4.654, 3.028, 17.05], [0.443, 1.261, 17.035], [3.512, 5.474, 17.028], [5.9, 4.34, 18.984], [2.813, 2.4, 18.987], [1.676, 6.109, 18.986], [4.749, 0.629, 18.961], [1.578, 3.689, 20.949], [4.649, 3.046, 20.934], [0.424, 1.29, 20.869], [3.521, 5.459, 20.874]]}, "structure_relaxed_in_r2scan": {"lattice_angstrom": [[6.157, 0.0, 0.0], [0.0, 6.157, 0.0], [1.571, -1.29, 37.181]], "species": ["Ru", "Ru", "Sb", "Sb", "Sb", "Sb", "Ru", "Ru", "Si", "Si", "Si", "Si", "C", "C", "C", "C", "Si", "Si", "Si", "Si", "C", "C", "C", "C", "Si", "Si", "Si", "Si", "C", "C", "C", "C", "Si", "Si", "Si", "Si", "C", "C", "C", "C", "Si", "Si", "Si", "Si", "C", "C", "C", "C", "Si", "Si", "Si", "Si", "C", "C", "C", "C", "Si", "Si", "Si", "Si", "C", "C", "C", "C", "Si", "Si", "Si", "Si", "C", "C", "C", "C", "Si", "Si", "Si", "Si", "C", "C", "C", "C", "Si", "Si", "Si", "Si", "Sb", "Ru", "Sb", "Ru", "Ru", "Sb", "Sb", "Sb", "Sb", "Ru", "Ru", "Ru", "Ru", "Sb", "Sb", "Sb", "Sb", "Ru", "Ru", "Ru", "Ru", "Sb", "Sb"], "cartesian_positions_angstrom": [[0.103, 1.179, -14.42], [3.197, 1.883, -14.376], [1.261, 3.596, -14.358], [4.324, 5.615, -14.36], [1.828, 0.604, -12.576], [4.98, 2.41, -12.521], [6.084, 4.802, -12.357], [3.029, 4.403, -12.343], [1.492, 4.59, -10.47], [4.571, 4.644, -10.458], [1.913, 1.517, -10.213], [4.292, 1.566, -10.195], [1.523, 3.101, -9.288], [4.631, 6.131, -9.273], [1.552, 6.094, -9.266], [4.605, 3.148, -9.248], [0.013, 6.146, -8.197], [6.146, 3.089, -8.194], [3.07, 3.118, -8.163], [3.081, 6.118, -8.163], [-0.001, 1.538, -7.107], [3.075, 1.54, -7.102], [0.005, 4.618, -7.084], [3.078, 4.618, -7.046], [4.619, 1.538, -6.005], [1.536, 1.541, -6.003], [4.628, 4.615, -5.984], [1.533, 4.62, -5.981], [1.537, 0.005, -4.9], [1.538, 3.076, -4.9], [4.619, 0.002, -4.902], [4.62, 3.074, -4.901], [3.079, 3.079, -3.81], [3.079, 0.0, -3.81], [6.157, 3.079, -3.81], [6.157, 0.0, -3.81], [3.079, 4.618, -2.721], [3.079, 1.539, -2.721], [6.157, 4.618, -2.721], [6.157, 1.539, -2.721], [4.618, 1.539, -1.633], [4.618, 4.618, -1.633], [1.539, 1.539, -1.633], [1.539, 4.618, -1.633], [4.618, 3.079, -0.544], [4.618, 0.0, -0.544], [1.539, 3.079, -0.544], [1.539, 0.0, -0.544], [0.0, 0.0, 0.544], [0.0, 3.079, 0.544], [3.079, 0.0, 0.544], [3.079, 3.079, 0.544], [0.0, 1.539, 1.633], [0.0, 4.618, 1.633], [3.079, 1.539, 1.633], [3.079, 4.618, 1.633], [1.539, 4.618, 2.721], [1.539, 1.539, 2.721], [4.618, 4.618, 2.721], [4.618, 1.539, 2.721], [1.539, 0.0, 3.81], [1.539, 3.079, 3.81], [4.618, 0.0, 3.81], [4.618, 3.079, 3.81], [3.092, 3.09, 4.905], [3.084, -0.0, 4.897], [6.144, 3.078, 4.906], [6.15, 0.011, 4.899], [3.097, 1.539, 5.976], [6.137, 4.631, 5.982], [6.142, 1.541, 6.009], [3.094, 4.632, 6.008], [1.568, 1.546, 7.042], [1.514, 4.644, 7.044], [4.591, 1.518, 7.127], [4.64, 4.647, 7.133], [1.552, 0.021, 8.086], [1.535, 3.101, 8.123], [4.603, 3.08, 8.173], [4.632, 0.012, 8.334], [0.012, 2.749, 9.146], [3.049, 3.394, 9.191], [2.966, 5.853, 9.283], [0.168, 0.336, 9.337], [6.069, 4.098, 11.302], [1.722, 5.934, 11.351], [2.916, 2.147, 11.432], [4.674, 3.004, 13.164], [1.594, 3.595, 13.222], [3.491, 5.384, 13.233], [0.394, 1.189, 13.193], [5.893, 4.308, 15.153], [2.825, 2.278, 15.149], [1.672, 6.033, 15.101], [4.758, 0.568, 15.073], [1.585, 3.638, 17.029], [4.667, 2.97, 17.034], [0.455, 1.206, 17.049], [3.516, 5.405, 17.045], [5.903, 4.291, 18.974], [2.814, 2.337, 18.983], [1.677, 6.045, 19.016], [4.756, 0.576, 18.968], [1.596, 3.64, 20.951], [4.664, 2.999, 20.93], [0.433, 1.268, 20.86], [3.538, 5.387, 20.864]]}}, {"contact_face": "(110)", "contact_strains_percent": [4.3, -1.8], "area_angstrom2": 47.4, "formula": "C45Ru15Sb18Si50", "electron_barrier_eV": 0.43, "hole_barrier_eV": 1.79, "interface_energy_J_per_m2": 1.6, "rough_electron_barriers_at_the_semiconductors_upper_and_lower_faces_from_the_field_in_its_middle_eV": [0.61, 0.25], "k_mesh": [4, 4, 1], "largest_force_eV_per_angstrom": 0.194, "relaxation_settled": true, "thickest_mixed_layer_angstrom": 0.0, "contact_atoms": 33, "contact_atoms_over_3.6_angstrom_from_the_semiconductors": 23, "structure_from_the_learned_potential": {"lattice_angstrom": [[3.079, 6.157, 0.0], [-6.157, 3.079, 0.0], [-2.114, -0.619, 35.579]], "species": ["Sb", "Ru", "Ru", "Sb", "Sb", "Ru", "Sb", "Ru", "Sb", "Si", "Si", "Si", "Si", "Si", "C", "C", "C", "C", "C", "Si", "Si", "Si", "Si", "Si", "C", "C", "C", "C", "C", "Si", "Si", "Si", "Si", "Si", "C", "C", "C", "C", "C", "Si", "Si", "Si", "Si", "Si", "C", "C", "C", "C", "C", "Si", "Si", "Si", "Si", "Si", "C", "C", "C", "C", "C", "Si", "Si", "Si", "Si", "Si", "C", "C", "C", "C", "C", "Si", "Si", "Si", "Si", "Si", "C", "C", "C", "C", "C", "Si", "Si", "Si", "Si", "Si", "C", "C", "C", "C", "C", "Si", "Si", "Si", "Si", "Si", "C", "C", "C", "C", "C", "Si", "Si", "Si", "Si", "Si", "Sb", "Sb", "Ru", "Sb", "Sb", "Ru", "Ru", "Sb", "Sb", "Ru", "Ru", "Sb", "Sb", "Ru", "Ru", "Sb", "Sb", "Ru", "Ru", "Sb", "Sb", "Ru", "Ru", "Sb"], "cartesian_positions_angstrom": [[-1.857, 2.42, -15.114], [0.685, 2.239, -14.487], [-0.862, 6.776, -14.362], [0.953, 4.913, -13.703], [-3.038, 5.645, -13.391], [-1.331, 3.829, -12.833], [-3.248, 2.042, -12.335], [-2.91, 7.993, -12.251], [0.14, 1.445, -12.081], [-1.855, 4.547, -10.498], [1.878, 4.648, -10.388], [-1.669, 1.516, -10.28], [-1.694, 7.732, -10.256], [-4.255, 4.646, -10.243], [-1.537, 6.121, -9.325], [1.559, 3.144, -9.284], [1.519, 6.121, -9.274], [-1.57, 3.077, -9.272], [-4.609, 3.102, -9.189], [-0.002, 3.103, -8.218], [-0.022, 6.123, -8.197], [-3.058, 6.176, -8.165], [-0.002, 0.023, -8.15], [-3.07, 3.068, -8.128], [-0.005, 1.569, -7.098], [-0.008, 4.612, -7.093], [-0.003, 7.667, -7.086], [-3.075, 7.709, -7.077], [-3.073, 4.63, -7.076], [-1.54, 1.538, -5.993], [1.534, 4.618, -5.993], [-4.62, 4.628, -5.992], [-1.537, 4.62, -5.984], [-1.536, 7.696, -5.983], [-4.617, 3.084, -4.906], [1.537, 3.083, -4.903], [1.541, 6.157, -4.906], [-1.542, 3.077, -4.904], [-1.539, 6.158, -4.898], [0.0, 6.157, -3.81], [-3.079, 3.079, -3.81], [-3.079, 6.157, -3.81], [0.0, 0.0, -3.81], [0.0, 3.079, -3.81], [-3.079, 1.539, -2.721], [-3.079, 4.618, -2.721], [-3.079, 7.696, -2.721], [0.0, 1.539, -2.721], [0.0, 4.618, -2.721], [1.539, 4.618, -1.633], [-1.539, 1.539, -1.633], [-1.539, 4.618, -1.633], [-1.539, 7.696, -1.633], [-4.618, 4.618, -1.633], [1.539, 6.157, -0.544], [-1.539, 3.079, -0.544], [-1.539, 6.157, -0.544], [-4.618, 3.079, -0.544], [1.539, 3.079, -0.544], [-3.079, 6.157, 0.544], [0.0, 0.0, 0.544], [0.0, 3.079, 0.544], [0.0, 6.157, 0.544], [-3.079, 3.079, 0.544], [-3.079, 7.696, 1.633], [0.0, 1.539, 1.633], [0.0, 4.618, 1.633], [-3.079, 1.539, 1.633], [-3.079, 4.618, 1.633], [-1.539, 4.618, 2.721], [-1.539, 7.696, 2.721], [-4.618, 4.618, 2.721], [1.539, 4.618, 2.721], [-1.539, 1.539, 2.721], [-1.539, 6.157, 3.81], [-4.618, 3.079, 3.81], [1.539, 3.079, 3.81], [1.539, 6.157, 3.81], [-1.539, 3.079, 3.81], [-0.001, 3.076, 4.892], [0.003, 6.159, 4.9], [-3.082, 3.074, 4.899], [-3.075, 6.158, 4.895], [-0.0, -0.006, 4.902], [0.026, 4.615, 5.981], [-3.083, 4.62, 5.981], [-0.026, 1.538, 5.987], [-3.06, 7.688, 6.004], [-0.013, 7.696, 6.008], [-1.519, 4.606, 7.04], [-4.644, 4.629, 7.05], [1.567, 4.601, 7.088], [-1.564, 1.536, 7.1], [-1.535, 7.692, 7.125], [-1.534, 3.095, 8.152], [-4.646, 3.113, 8.17], [-1.512, 6.122, 8.183], [1.533, 3.065, 8.183], [1.541, 6.134, 8.19], [-3.084, 3.422, 9.179], [-3.074, 5.824, 9.205], [0.016, 5.745, 9.258], [-0.009, 0.279, 9.263], [-0.011, 3.144, 9.332], [-2.923, 1.627, 10.985], [-2.822, 7.639, 11.084], [-0.219, 1.578, 11.201], [-0.189, 3.968, 12.366], [-4.153, 4.602, 12.708], [-2.332, 2.67, 13.322], [-3.843, 7.271, 13.401], [-1.284, 7.043, 14.071], [1.954, 6.671, 14.136], [-0.178, 4.806, 14.86], [-4.794, 3.271, 15.0], [-4.587, 5.971, 15.578], [-2.361, 3.787, 15.82], [-2.15, 6.462, 16.52], [-0.67, 1.844, 16.397], [0.451, 6.186, 17.054], [-2.644, 8.896, 17.478], [1.524, 3.973, 18.063], [-3.12, 2.434, 18.007], [-2.912, 5.1, 18.695], [-0.664, 2.877, 18.916], [-0.479, 5.578, 19.543], [-5.063, 4.046, 19.727], [2.057, 5.293, 20.326]]}, "structure_relaxed_in_r2scan": {"lattice_angstrom": [[3.079, 6.157, 0.0], [-6.157, 3.079, 0.0], [-2.08, -0.657, 35.629]], "species": ["Sb", "Ru", "Ru", "Sb", "Sb", "Ru", "Sb", "Ru", "Sb", "Si", "Si", "Si", "Si", "Si", "C", "C", "C", "C", "C", "Si", "Si", "Si", "Si", "Si", "C", "C", "C", "C", "C", "Si", "Si", "Si", "Si", "Si", "C", "C", "C", "C", "C", "Si", "Si", "Si", "Si", "Si", "C", "C", "C", "C", "C", "Si", "Si", "Si", "Si", "Si", "C", "C", "C", "C", "C", "Si", "Si", "Si", "Si", "Si", "C", "C", "C", "C", "C", "Si", "Si", "Si", "Si", "Si", "C", "C", "C", "C", "C", "Si", "Si", "Si", "Si", "Si", "C", "C", "C", "C", "C", "Si", "Si", "Si", "Si", "Si", "C", "C", "C", "C", "C", "Si", "Si", "Si", "Si", "Si", "Sb", "Sb", "Ru", "Sb", "Sb", "Ru", "Ru", "Sb", "Sb", "Ru", "Ru", "Sb", "Sb", "Ru", "Ru", "Sb", "Sb", "Ru", "Ru", "Sb", "Sb", "Ru", "Ru", "Sb"], "cartesian_positions_angstrom": [[-1.824, 2.387, -15.085], [0.711, 2.153, -14.457], [-0.826, 6.728, -14.323], [0.975, 4.865, -13.663], [-3.014, 5.617, -13.407], [-1.283, 3.823, -12.804], [-3.228, 2.04, -12.337], [-2.864, 7.998, -12.284], [0.176, 1.439, -12.044], [-1.824, 4.542, -10.483], [1.824, 4.644, -10.432], [-1.642, 1.518, -10.272], [-1.685, 7.724, -10.269], [-4.236, 4.643, -10.215], [-1.531, 6.129, -9.32], [1.563, 3.15, -9.278], [1.519, 6.116, -9.274], [-1.569, 3.071, -9.252], [-4.6, 3.084, -9.186], [-0.0, 3.101, -8.213], [-0.016, 6.122, -8.192], [-3.058, 6.179, -8.165], [-0.0, 0.016, -8.153], [-3.068, 3.058, -8.12], [-0.001, 1.562, -7.096], [-0.009, 4.611, -7.086], [-0.0, 7.664, -7.073], [-3.072, 7.707, -7.071], [-3.075, 4.628, -7.076], [-1.538, 1.536, -5.991], [1.535, 4.617, -5.992], [-4.62, 4.626, -5.992], [-1.537, 4.619, -5.986], [-1.535, 7.694, -5.98], [-4.616, 3.083, -4.903], [1.537, 3.081, -4.902], [1.542, 6.156, -4.902], [-1.542, 3.077, -4.902], [-1.539, 6.156, -4.896], [0.0, 6.157, -3.81], [-3.079, 3.079, -3.81], [-3.079, 6.157, -3.81], [0.0, 0.0, -3.81], [0.0, 3.079, -3.81], [-3.079, 1.539, -2.721], [-3.079, 4.618, -2.721], [-3.079, 7.696, -2.721], [0.0, 1.539, -2.721], [0.0, 4.618, -2.721], [1.539, 4.618, -1.633], [-1.539, 1.539, -1.633], [-1.539, 4.618, -1.633], [-1.539, 7.696, -1.633], [-4.618, 4.618, -1.633], [1.539, 6.157, -0.544], [-1.539, 3.079, -0.544], [-1.539, 6.157, -0.544], [-4.618, 3.079, -0.544], [1.539, 3.079, -0.544], [-3.079, 6.157, 0.544], [0.0, 0.0, 0.544], [0.0, 3.079, 0.544], [0.0, 6.157, 0.544], [-3.079, 3.079, 0.544], [-3.079, 7.696, 1.633], [0.0, 1.539, 1.633], [0.0, 4.618, 1.633], [-3.079, 1.539, 1.633], [-3.079, 4.618, 1.633], [-1.539, 4.618, 2.721], [-1.539, 7.696, 2.721], [-4.618, 4.618, 2.721], [1.539, 4.618, 2.721], [-1.539, 1.539, 2.721], [-1.539, 6.157, 3.81], [-4.618, 3.079, 3.81], [1.539, 3.079, 3.81], [1.539, 6.157, 3.81], [-1.539, 3.079, 3.81], [-0.001, 3.081, 4.895], [0.003, 6.162, 4.902], [-3.083, 3.078, 4.901], [-3.076, 6.162, 4.896], [-0.001, -0.001, 4.903], [0.023, 4.621, 5.978], [-3.087, 4.624, 5.977], [-0.025, 1.544, 5.984], [-3.06, 7.693, 5.994], [-0.014, 7.701, 6.002], [-1.524, 4.618, 7.037], [-4.647, 4.64, 7.052], [1.573, 4.611, 7.081], [-1.567, 1.55, 7.096], [-1.539, 7.697, 7.12], [-1.536, 3.109, 8.144], [-4.65, 3.112, 8.168], [-1.523, 6.135, 8.176], [1.53, 3.08, 8.173], [1.544, 6.145, 8.17], [-3.087, 3.413, 9.174], [-3.083, 5.851, 9.216], [0.015, 5.769, 9.236], [-0.016, 0.283, 9.248], [-0.011, 3.165, 9.33], [-2.896, 1.616, 10.994], [-2.858, 7.676, 11.134], [-0.219, 1.603, 11.156], [-0.109, 3.752, 12.568], [-4.137, 4.519, 12.746], [-2.328, 2.543, 13.398], [-3.752, 7.176, 13.508], [-1.225, 6.981, 14.102], [1.914, 6.536, 14.284], [-0.184, 4.742, 14.961], [-4.792, 3.209, 15.012], [-4.623, 5.866, 15.632], [-2.39, 3.712, 15.906], [-2.208, 6.425, 16.475], [-0.68, 1.779, 16.468], [0.417, 6.134, 17.151], [-2.624, 8.843, 17.524], [1.509, 3.922, 18.083], [-3.088, 2.37, 18.103], [-2.847, 5.081, 18.732], [-0.631, 2.804, 19.009], [-0.429, 5.484, 19.694], [-4.99, 3.968, 19.771], [2.158, 5.198, 20.321]]}}, {"contact_face": "(001)", "contact_strains_percent": [2.7, -4.1], "area_angstrom2": 66.3, "formula": "C70Ru28Sb27Si78", "electron_barrier_eV": 0.63, "hole_barrier_eV": 1.59, "interface_energy_J_per_m2": 1.72, "rough_electron_barriers_at_the_semiconductors_upper_and_lower_faces_from_the_field_in_its_middle_eV": [0.43, 0.84], "k_mesh": [4, 4, 1], "largest_force_eV_per_angstrom": 0.087, "relaxation_settled": true, "thickest_mixed_layer_angstrom": 1.1, "contact_atoms": 55, "contact_atoms_over_3.6_angstrom_from_the_semiconductors": 37, "structure_from_the_learned_potential": {"lattice_angstrom": [[3.079, 6.157, 0.0], [-9.236, 3.079, 0.0], [-4.951, 0.96, 39.523]], "species": ["Sb", "Sb", "Sb", "Sb", "Sb", "Sb", "Si", "Ru", "Ru", "Ru", "Ru", "Ru", "Si", "Si", "Si", "Si", "Si", "Si", "Si", "C", "C", "C", "C", "C", "C", "C", "Si", "Si", "Si", "Si", "Si", "Si", "Si", "C", "C", "C", "C", "C", "C", "C", "Si", "Si", "Si", "Si", "Si", "Si", "Si", "C", "C", "C", "C", "C", "C", "C", "Si", "Si", "Si", "Si", "Si", "Si", "Si", "C", "C", "C", "C", "C", "C", "C", "Si", "Si", "Si", "Si", "Si", "Si", "Si", "C", "C", "C", "C", "C", "C", "C", "Si", "Si", "Si", "Si", "Si", "Si", "Si", "C", "C", "C", "C", "C", "C", "C", "Si", "Si", "Si", "Si", "Si", "Si", "Si", "C", "C", "C", "C", "C", "C", "C", "Si", "Si", "Si", "Si", "Si", "Si", "Si", "C", "C", "C", "C", "C", "C", "C", "Si", "Si", "Si", "Si", "Si", "Si", "Si", "C", "C", "C", "C", "C", "C", "C", "Si", "Si", "Si", "Si", "Si", "Si", "Si", "C", "C", "C", "C", "C", "C", "C", "Si", "Si", "Si", "Si", "Si", "Si", "Si", "Ru", "Sb", "Sb", "Sb", "Ru", "Ru", "Ru", "Ru", "Sb", "Sb", "Sb", "Sb", "Sb", "Sb", "Ru", "Ru", "Ru", "Ru", "Ru", "Ru", "Sb", "Sb", "Sb", "Sb", "Sb", "Sb", "Ru", "Ru", "Ru", "Ru", "Ru", "Ru", "Sb", "Sb", "Sb", "Sb", "Sb", "Sb", "Ru", "Ru", "Ru", "Ru", "Ru", "Ru"], "cartesian_positions_angstrom": [[-5.67, 8.892, -14.535], [-1.94, 2.587, -14.269], [-4.004, 5.719, -14.206], [1.252, 2.663, -13.192], [-5.938, 2.463, -13.091], [-0.967, 5.288, -13.104], [1.682, 6.233, -12.539], [-3.226, 1.481, -12.273], [-5.742, 4.877, -12.28], [-6.089, 7.596, -12.238], [-3.115, 6.387, -11.805], [-0.522, 3.201, -11.438], [-7.489, 4.689, -10.457], [1.5, 4.494, -10.452], [-1.86, 4.775, -10.337], [-4.706, 7.637, -10.353], [-1.516, 7.663, -10.32], [-4.534, 4.714, -10.329], [-1.806, 1.494, -10.391], [-7.684, 3.107, -9.365], [-1.559, 3.093, -9.326], [1.501, 6.108, -9.334], [-4.622, 3.097, -9.29], [-7.642, 6.129, -9.231], [-1.526, 6.18, -9.159], [-4.639, 6.184, -9.143], [3.071, 6.163, -8.251], [-6.166, 3.099, -8.199], [0.007, 3.069, -8.207], [-3.09, 3.085, -8.191], [0.019, 6.133, -8.151], [-3.089, 6.182, -8.105], [-6.157, 6.164, -8.107], [-0.01, 1.53, -7.121], [-3.064, 1.543, -7.092], [-6.16, 7.734, -7.085], [0.007, 4.593, -7.084], [-3.081, 7.735, -7.069], [-3.079, 4.608, -7.072], [-6.168, 4.607, -7.063], [-1.534, 1.538, -5.999], [-7.71, 4.613, -5.996], [-4.623, 7.718, -5.987], [1.542, 4.623, -5.989], [-4.612, 1.551, -5.992], [-1.535, 4.607, -5.99], [-4.622, 4.611, -5.982], [-1.535, 3.073, -4.9], [-1.538, 6.157, -4.908], [-7.698, 6.157, -4.905], [1.537, 6.161, -4.901], [-4.615, 3.079, -4.892], [-4.619, 6.163, -4.906], [-7.702, 3.086, -4.893], [0.0, 0.0, -3.81], [0.0, 3.079, -3.81], [-6.157, 3.079, -3.81], [-6.157, 6.157, -3.81], [0.0, 6.157, -3.81], [-3.079, 3.079, -3.81], [-3.079, 6.157, -3.81], [0.0, 1.539, -2.721], [0.0, 4.618, -2.721], [-6.157, 4.618, -2.721], [-6.157, 7.696, -2.721], [-3.079, 1.539, -2.721], [-3.079, 4.618, -2.721], [-3.079, 7.696, -2.721], [-4.618, 7.696, -1.633], [-7.696, 4.618, -1.633], [-4.618, 1.539, -1.633], [-4.618, 4.618, -1.633], [1.539, 4.618, -1.633], [-1.539, 1.539, -1.633], [-1.539, 4.618, -1.633], [-7.696, 3.079, -0.544], [-7.696, 6.157, -0.544], [-4.618, 3.079, -0.544], [-4.618, 6.157, -0.544], [1.539, 6.157, -0.544], [-1.539, 3.079, -0.544], [-1.539, 6.157, -0.544], [-3.079, 6.157, 0.544], [-6.157, 3.079, 0.544], [0.0, 6.157, 0.544], [-3.079, 3.079, 0.544], [-6.157, 6.157, 0.544], [0.0, 0.0, 0.544], [0.0, 3.079, 0.544], [-3.079, 7.696, 1.633], [-6.157, 4.618, 1.633], [-3.079, 1.539, 1.633], [-3.079, 4.618, 1.633], [-6.157, 7.696, 1.633], [0.0, 1.539, 1.633], [0.0, 4.618, 1.633], [-1.539, 4.618, 2.721], [-4.618, 1.539, 2.721], [1.539, 4.618, 2.721], [-1.539, 1.539, 2.721], [-4.618, 4.618, 2.721], [-4.618, 7.696, 2.721], [-7.696, 4.618, 2.721], [-1.539, 6.157, 3.81], [-4.618, 3.079, 3.81], [1.539, 6.157, 3.81], [-1.539, 3.079, 3.81], [-4.618, 6.157, 3.81], [-7.696, 3.079, 3.81], [1.539, 3.079, 3.81], [0.001, 3.076, 4.9], [-0.001, 6.155, 4.898], [-6.156, 6.154, 4.899], [0.002, -0.002, 4.898], [-3.079, 3.08, 4.897], [-3.079, 6.156, 4.899], [-6.156, 3.077, 4.898], [-3.081, 1.54, 5.984], [-6.153, 7.694, 5.988], [-3.078, 7.695, 5.99], [-0.007, 4.614, 5.991], [0.006, 1.536, 5.994], [-6.153, 4.614, 5.994], [-3.082, 4.617, 5.994], [1.54, 4.612, 7.066], [-1.543, 1.538, 7.069], [-4.616, 1.54, 7.073], [-4.615, 7.692, 7.081], [-1.547, 4.617, 7.086], [-7.686, 4.605, 7.086], [-4.618, 4.616, 7.088], [1.536, 6.153, 8.145], [-7.688, 6.154, 8.163], [-1.541, 6.17, 8.171], [-1.554, 3.068, 8.175], [-4.619, 3.072, 8.18], [-4.619, 6.158, 8.187], [-7.68, 3.059, 8.191], [0.002, 3.071, 9.235], [3.06, 6.156, 9.235], [0.013, 6.15, 9.242], [-3.072, 6.174, 9.27], [-6.164, 6.157, 9.269], [-3.095, 3.07, 9.279], [-6.13, 3.053, 9.293], [-0.01, 4.616, 10.308], [0.01, 1.521, 10.309], [-3.051, 4.641, 10.333], [-6.175, 7.714, 10.351], [-6.176, 4.591, 10.37], [-3.088, 1.509, 10.367], [-3.054, 7.679, 10.456], [-4.605, 4.777, 11.326], [-1.511, 1.767, 11.344], [1.486, 4.432, 11.394], [-4.636, 8.024, 11.422], [-1.476, 7.256, 11.537], [-7.729, 4.495, 11.515], [-1.503, 4.683, 11.515], [1.316, 2.93, 13.178], [-4.035, 3.27, 13.272], [-5.404, 6.418, 13.34], [1.638, 6.254, 13.321], [-1.462, 3.027, 13.292], [-8.034, 2.868, 13.6], [-0.522, 7.198, 14.515], [-5.787, 4.417, 14.853], [-1.023, 4.758, 15.247], [-3.02, 7.968, 15.244], [-8.309, 4.928, 15.46], [-2.263, 1.953, 16.481], [-4.136, 5.21, 16.58], [-6.182, 8.277, 16.229], [0.572, 5.605, 17.147], [-4.701, 2.754, 17.225], [-6.752, 5.95, 17.258], [-2.04, 4.18, 17.776], [-4.167, 7.478, 17.736], [-0.071, 1.173, 17.798], [-1.543, 6.681, 18.574], [-6.721, 3.733, 18.673], [0.461, 3.588, 18.761], [1.486, 6.348, 19.715], [-3.687, 3.356, 19.724], [-5.653, 6.512, 19.66], [-1.134, 2.667, 20.561], [-3.13, 5.821, 20.464], [-5.187, 8.916, 20.566], [-0.554, 7.31, 21.134], [-5.815, 4.387, 21.136], [1.539, 4.188, 21.195], [-1.054, 4.871, 21.936], [-3.05, 8.026, 21.884], [-8.337, 4.889, 22.046], [-2.15, 2.099, 23.046], [-4.161, 5.242, 22.913], [-6.086, 8.212, 23.067], [0.631, 5.681, 23.81], [-4.763, 2.867, 23.864], [-6.743, 5.801, 23.936], [-2.152, 4.368, 24.435], [-4.05, 7.164, 24.663], [-0.081, 1.158, 24.553]]}, "structure_relaxed_in_r2scan": {"lattice_angstrom": [[3.079, 6.157, 0.0], [-9.236, 3.079, 0.0], [-4.918, 0.972, 39.59]], "species": ["Sb", "Sb", "Sb", "Sb", "Sb", "Sb", "Si", "Ru", "Ru", "Ru", "Ru", "Ru", "Si", "Si", "Si", "Si", "Si", "Si", "Si", "C", "C", "C", "C", "C", "C", "C", "Si", "Si", "Si", "Si", "Si", "Si", "Si", "C", "C", "C", "C", "C", "C", "C", "Si", "Si", "Si", "Si", "Si", "Si", "Si", "C", "C", "C", "C", "C", "C", "C", "Si", "Si", "Si", "Si", "Si", "Si", "Si", "C", "C", "C", "C", "C", "C", "C", "Si", "Si", "Si", "Si", "Si", "Si", "Si", "C", "C", "C", "C", "C", "C", "C", "Si", "Si", "Si", "Si", "Si", "Si", "Si", "C", "C", "C", "C", "C", "C", "C", "Si", "Si", "Si", "Si", "Si", "Si", "Si", "C", "C", "C", "C", "C", "C", "C", "Si", "Si", "Si", "Si", "Si", "Si", "Si", "C", "C", "C", "C", "C", "C", "C", "Si", "Si", "Si", "Si", "Si", "Si", "Si", "C", "C", "C", "C", "C", "C", "C", "Si", "Si", "Si", "Si", "Si", "Si", "Si", "C", "C", "C", "C", "C", "C", "C", "Si", "Si", "Si", "Si", "Si", "Si", "Si", "Ru", "Sb", "Sb", "Sb", "Ru", "Ru", "Ru", "Ru", "Sb", "Sb", "Sb", "Sb", "Sb", "Sb", "Ru", "Ru", "Ru", "Ru", "Ru", "Ru", "Sb", "Sb", "Sb", "Sb", "Sb", "Sb", "Ru", "Ru", "Ru", "Ru", "Ru", "Ru", "Sb", "Sb", "Sb", "Sb", "Sb", "Sb", "Ru", "Ru", "Ru", "Ru", "Ru", "Ru"], "cartesian_positions_angstrom": [[-5.72, 8.886, -14.491], [-2.003, 2.57, -14.308], [-3.976, 5.725, -14.212], [1.238, 2.62, -13.197], [-5.937, 2.468, -13.125], [-1.014, 5.265, -13.103], [1.612, 6.144, -12.567], [-3.227, 1.463, -12.275], [-5.717, 4.878, -12.312], [-6.123, 7.534, -12.21], [-3.128, 6.433, -11.834], [-0.513, 3.207, -11.42], [-7.538, 4.707, -10.469], [1.511, 4.503, -10.409], [-1.889, 4.763, -10.313], [-4.671, 7.624, -10.355], [-1.578, 7.642, -10.324], [-4.522, 4.712, -10.333], [-1.802, 1.487, -10.388], [-7.69, 3.106, -9.374], [-1.544, 3.081, -9.317], [1.493, 6.113, -9.316], [-4.63, 3.087, -9.294], [-7.639, 6.133, -9.209], [-1.531, 6.169, -9.142], [-4.633, 6.17, -9.126], [3.072, 6.162, -8.246], [-6.17, 3.102, -8.205], [0.014, 3.069, -8.19], [-3.099, 3.075, -8.196], [0.013, 6.134, -8.139], [-3.093, 6.18, -8.095], [-6.149, 6.161, -8.095], [-0.008, 1.528, -7.111], [-3.063, 1.545, -7.084], [-6.156, 7.734, -7.077], [0.01, 4.595, -7.072], [-3.082, 7.736, -7.064], [-3.079, 4.6, -7.069], [-6.165, 4.602, -7.056], [-1.533, 1.538, -5.995], [-7.706, 4.611, -5.993], [-4.622, 7.718, -5.985], [1.545, 4.623, -5.987], [-4.612, 1.552, -5.99], [-1.536, 4.605, -5.988], [-4.621, 4.606, -5.98], [-1.535, 3.073, -4.896], [-1.539, 6.157, -4.907], [-7.696, 6.157, -4.902], [1.537, 6.16, -4.897], [-4.614, 3.077, -4.888], [-4.618, 6.161, -4.904], [-7.702, 3.085, -4.888], [0.0, 0.0, -3.81], [0.0, 3.079, -3.81], [-6.157, 3.079, -3.81], [-6.157, 6.157, -3.81], [0.0, 6.157, -3.81], [-3.079, 3.079, -3.81], [-3.079, 6.157, -3.81], [0.0, 1.539, -2.721], [0.0, 4.618, -2.721], [-6.157, 4.618, -2.721], [-6.157, 7.696, -2.721], [-3.079, 1.539, -2.721], [-3.079, 4.618, -2.721], [-3.079, 7.696, -2.721], [-4.618, 7.696, -1.633], [-7.696, 4.618, -1.633], [-4.618, 1.539, -1.633], [-4.618, 4.618, -1.633], [1.539, 4.618, -1.633], [-1.539, 1.539, -1.633], [-1.539, 4.618, -1.633], [-7.696, 3.079, -0.544], [-7.696, 6.157, -0.544], [-4.618, 3.079, -0.544], [-4.618, 6.157, -0.544], [1.539, 6.157, -0.544], [-1.539, 3.079, -0.544], [-1.539, 6.157, -0.544], [-3.079, 6.157, 0.544], [-6.157, 3.079, 0.544], [0.0, 6.157, 0.544], [-3.079, 3.079, 0.544], [-6.157, 6.157, 0.544], [0.0, 0.0, 0.544], [0.0, 3.079, 0.544], [-3.079, 7.696, 1.633], [-6.157, 4.618, 1.633], [-3.079, 1.539, 1.633], [-3.079, 4.618, 1.633], [-6.157, 7.696, 1.633], [0.0, 1.539, 1.633], [0.0, 4.618, 1.633], [-1.539, 4.618, 2.721], [-4.618, 1.539, 2.721], [1.539, 4.618, 2.721], [-1.539, 1.539, 2.721], [-4.618, 4.618, 2.721], [-4.618, 7.696, 2.721], [-7.696, 4.618, 2.721], [-1.539, 6.157, 3.81], [-4.618, 3.079, 3.81], [1.539, 6.157, 3.81], [-1.539, 3.079, 3.81], [-4.618, 6.157, 3.81], [-7.696, 3.079, 3.81], [1.539, 3.079, 3.81], [-0.0, 3.076, 4.897], [-0.002, 6.156, 4.895], [-6.156, 6.154, 4.896], [0.001, -0.001, 4.896], [-3.08, 3.08, 4.896], [-3.079, 6.156, 4.897], [-6.157, 3.077, 4.896], [-3.08, 1.541, 5.98], [-6.154, 7.694, 5.983], [-3.08, 7.695, 5.986], [-0.008, 4.615, 5.986], [0.004, 1.537, 5.991], [-6.156, 4.614, 5.991], [-3.084, 4.619, 5.992], [1.537, 4.612, 7.058], [-1.543, 1.543, 7.064], [-4.616, 1.538, 7.068], [-4.618, 7.694, 7.074], [-1.547, 4.621, 7.082], [-7.691, 4.606, 7.082], [-4.621, 4.618, 7.082], [1.533, 6.152, 8.129], [-7.691, 6.157, 8.156], [-1.539, 6.172, 8.168], [-1.553, 3.075, 8.169], [-4.618, 3.07, 8.166], [-4.622, 6.162, 8.176], [-7.689, 3.058, 8.183], [0.003, 3.081, 9.23], [3.045, 6.146, 9.224], [0.02, 6.155, 9.238], [-3.078, 6.172, 9.259], [-6.167, 6.165, 9.26], [-3.098, 3.078, 9.269], [-6.132, 3.053, 9.272], [-0.01, 4.623, 10.306], [0.002, 1.52, 10.282], [-3.058, 4.644, 10.329], [-6.19, 7.709, 10.361], [-6.166, 4.594, 10.335], [-3.074, 1.522, 10.357], [-3.069, 7.682, 10.43], [-4.614, 4.761, 11.328], [-1.498, 1.788, 11.344], [1.47, 4.44, 11.424], [-4.646, 8.031, 11.43], [-1.491, 7.297, 11.502], [-7.719, 4.453, 11.443], [-1.508, 4.712, 11.515], [1.175, 2.819, 13.112], [-4.034, 3.218, 13.264], [-5.517, 6.404, 13.355], [1.635, 6.311, 13.34], [-1.41, 3.037, 13.336], [-8.077, 2.811, 13.642], [-0.45, 7.227, 14.647], [-5.779, 4.387, 14.837], [-1.034, 4.802, 15.303], [-3.003, 7.982, 15.303], [-8.278, 4.974, 15.506], [-2.184, 2.001, 16.57], [-4.186, 5.219, 16.588], [-6.165, 8.269, 16.197], [0.599, 5.625, 17.182], [-4.669, 2.757, 17.268], [-6.734, 5.975, 17.3], [-2.066, 4.263, 17.784], [-4.17, 7.499, 17.759], [0.006, 1.124, 17.824], [-1.524, 6.704, 18.626], [-6.682, 3.738, 18.716], [0.459, 3.596, 18.783], [1.504, 6.362, 19.728], [-3.664, 3.364, 19.75], [-5.642, 6.522, 19.724], [-1.12, 2.682, 20.584], [-3.089, 5.812, 20.536], [-5.181, 8.946, 20.607], [-0.544, 7.306, 21.146], [-5.753, 4.361, 21.161], [1.524, 4.229, 21.223], [-1.042, 4.875, 21.996], [-3.059, 8.018, 21.93], [-8.309, 4.91, 22.078], [-2.157, 2.106, 23.056], [-4.128, 5.228, 22.962], [-6.093, 8.229, 23.092], [0.634, 5.693, 23.86], [-4.787, 2.876, 23.916], [-6.718, 5.8, 23.964], [-2.125, 4.338, 24.492], [-4.079, 7.152, 24.704], [-0.093, 1.204, 24.533]]}}], "notes_on_the_results": {"notes": ["the search could add or remove atoms at the chemical potentials given, as if from a reservoir, and the interface energy includes what that gained; had the two crystals been their only source, with pure elements left over, the same cells would give 1.89 J/m², or less if those elements reacted in turn"]}, "run_times": ["structure search with the learned potential PET-MAD, 3 runs (107 to 203 atoms): 442 to 807 s each on 16 vCPUs (AMD EPYC, Intel Xeon).", "r²SCAN relaxation in our DFT code, 3 runs (107 to 203 atoms): 120 to 285 s each on 16 vCPUs (Intel Xeon).", "r²SCAN single point in our DFT code (107 atoms): 372 s on 16 vCPUs (Intel Xeon).", "r²SCAN single point in our DFT code, 2 runs (128 to 203 atoms): 108 to 291 s each on 16 vCPUs (Intel Xeon)."]}